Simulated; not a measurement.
{"formula": "Ba2Ag4Ga3Ge", "space_group": "P-4m2", "property": "plasma frequency and Fermi velocity", "method": {"name": "r²SCAN", "program": "The DFT code and BoltzTraP2 26.3.1", "known_error": "In our tests on 28 metals, its plasma frequencies missed the measured ones by 13% in the median and were mostly too high, most of all in the magnets Fe and FeSn, at 1.7 and 2.6 times the measured."}, "notes": ["BoltzTraP2 interpolated the bands from 594 irreducible k-points. The sums over the Fermi surface are at 300 K, without spin–orbit coupling. The plasma frequency is Drude's, unscreened. All electrons are taken to have one mean free path λ, which isn't calculated. Correlations that make electrons heavier are left out."], "values": {"plasma_frequency_eV": 3.87, "rms_fermi_velocity_1e5_m_per_s": 4.76, "resistivity_times_mean_free_path_1e-16_ohm_m2": 17.6, "lowest_plasma_frequency_eV": 2.58, "highest_plasma_frequency_eV": 4.38, "resistivity_times_mean_free_path_along_best_axis_1e-16_ohm_m2": 13.5, "resistivity_times_mean_free_path_along_worst_axis_1e-16_ohm_m2": 44.3}, "structure": {"cell": {"a": 4.722, "c": 10.532}, "sites": [["Ba", "2g", 0, 0.5, 0.2565], ["Ag", "1a", 0, 0, 0], ["Ag", "1b", 0.5, 0.5, 0], ["Ag", "2g", 0, 0.5, 0.6283], ["Ga", "1c", 0.5, 0.5, 0.5], ["Ga", "2g", 0, 0.5, 0.8847], ["Ge", "1d", 0, 0, 0.5]], "relaxed_in": "r²SCAN", "starting_structure": "a calculated one from the Alexandria database"}, "ground_state": {"method": "r²SCAN", "program": "dft", "energy_above_hull_meV_per_atom": 91, "magnetic_order": "none"}, "notes_on_the_results": {"notes": ["The plasma frequency is 4.38 eV in the ab plane and 2.58 along c, with a root mean square of 3.87. On their own k-mesh, these sums have 0.59 states per eV and atom at the Fermi level.", "The resistivity times λ is 13.5 × 10⁻¹⁶ Ω m² in the ab plane and 44.3 along c, with a harmonic mean of 17.6."]}, "run_times": {"this_property": ["r²SCAN single point with band energies (10 atoms, 196 k-points, bands at 40 k-points): 34 s on 4 vCPUs (AMD EPYC).", "r²SCAN single point with band energies, 6 runs (10 atoms, 196 k-points): from 15 s (bands at 105 k-points) to 42 s (bands at 594 k-points) on 16 vCPUs (AMD EPYC), summing to 3.2 min.", "BoltzTraP2, band interpolation and Boltzmann transport, 4 runs (10 atoms): from 3 s (6 bands, 40 irreducible k-points) to 7 s (7 bands, 594 irreducible k-points) on 4 vCPUs (AMD EPYC), summing to 21 s.", "Together these used 55 vCPU-minutes."]}}